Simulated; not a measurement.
{"formula": "CdP2", "space_group": "I4_122", "property": "elastic stiffness", "method": {"name": "r²SCAN, from the stresses under strains of about 1% with the atoms relaxed, at 0 K", "program": "dft", "known_error": "In our tests of r²SCAN on semiconductors and insulators without moments, the bulk modulus was typically 6% from the measured one (167 crystals), and the shear modulus 4%, mostly too high (57)."}, "notes": ["The constants are the independent ones, in Voigt's notation, with x along a and y in the plane of a and b.", "The first three moduli are a polycrystal's, as Hill's means of Reuss's and Voigt's bounds, and they give the sound speeds and the Debye temperature. The hydrostatic bulk modulus is a single crystal's, in the limit of zero pressure. The minimum conductivity is Cahill's estimate of what vibrations alone would carry in the same solid fully disordered, at high temperature, and isn't the crystal's.", "An elastically stable crystal can still have unstable vibrations."], "caution": "Some of these results are doubtful; see the notes after them.", "structure": {"cell": {"a": 7.75, "c": 4.481}, "sites": [["Cd", "4a", 0, 0, 0], ["P", "8f", 0.4234, 0.25, 0.125]], "relaxed_in": "r²SCAN", "starting_structure": "a calculated one from the Alexandria database"}, "values": {"bulk_modulus_GPa": 52.8, "shear_modulus_GPa": 28.5, "young_modulus_GPa": 72.5, "poisson_ratio": 0.27, "elastically_stable": true, "elastic_constants_GPa": {"C11": 64.4, "C12": 45.4, "C13": 37.6, "C33": 115, "C44": 41.4, "C66": 42.5}, "density_g_per_cm3": 4.3, "hydrostatic_bulk_modulus_GPa": 51.8, "bulk_modulus_bounds_GPa": [51.8, 53.9], "shear_modulus_bounds_GPa": [23.8, 33.3], "universal_anisotropy_index": 2.0, "bulk_over_shear_modulus": 1.85, "young_moduli_along_x_y_z_GPa": [31.1, 31.1, 89.0], "linear_compressibilities_along_x_y_z_per_TPa": [7.9, 7.9, 3.54], "longitudinal_sound_speed_km_per_s": 4.6, "transverse_sound_speed_km_per_s": 2.58, "mean_sound_speed_km_per_s": 2.87, "debye_temperature_K": 303, "minimum_lattice_thermal_conductivity_W_per_m_K": 0.68}, "measured": ["Measured on CdP2 (tetragonal): density 4.19 g/cm³.", "Measured on CdP2 (α, Pna21): density 4.18 g/cm³ (single crystal, X-ray)."], "ground_state": {"method": "r²SCAN", "program": "dft", "energy_above_hull_meV_per_atom": 20, "magnetic_order": "none"}, "notes_on_the_results": {"notes": ["The crystal is so anisotropic that its polycrystal's shear modulus, and what follows from that, is only a rough guide.", "The remaining notes are on the crystal's structure and ground state.", "The crystal lies 20 meV per atom above another structure of this formula, one from the Materials Project in space group P4_12_12.", "At its size, the gap in r²SCAN is typically 20 to 40% too narrow, by our tests, and can be under half the real one."]}, "run_times": {"this_property": ["r²SCAN relaxation in a fixed cell for the elastic constants, 5 runs (6 atoms, 160 k-points): from 12 s (2 steps) to 26 s (4 steps) on 4 vCPUs (AMD EPYC), summing to 1.7 min."]}}